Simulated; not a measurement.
{"formula": "LiZnNbO4", "space_group": "P4_322", "property": "second-order optical susceptibility", "method": {"name": "the symmetry of the structure as r²SCAN relaxed it, within 0.03 Å", "program": "dft", "known_error": "It is exact for that structure, but the relaxation can lose a weak distortion, and can't find one that the starting structure's symmetry forbids."}, "notes": ["It is zero at low frequency, since the point group allows only d₁₄ = −d₂₅, which Kleinman's symmetry forbids there. At higher frequencies d₁₄ needn't be zero.", "The remaining notes are on the crystal's structure and ground state.", "In a wide-gap oxide of Ti, V, Nb, Ta, Mo or W, the gap in r²SCAN is typically 0 to 15% below the measured edge of absorption, by our tests."], "values": {"powder_d_pm_per_V": 0.0, "largest_d_with_pump_and_harmonic_polarised_alike_pm_per_V": 0.0}, "structure": {"cell": {"a": 6.075, "c": 8.356}, "sites": [["Li", "4a", 0, 0.2153, 0], ["Zn", "4c", 0.2589, 0.2589, 0.625], ["Nb", "4b", 0.5, 0.2128, 0], ["O", "8d", 0.0163, 0.2631, 0.2529], ["O", "8d", 0.2657, 0.4816, 0.0159]], "relaxed_in": "r²SCAN", "starting_structure": "a measured one from the Crystallography Open Database"}, "ground_state": {"method": "r²SCAN", "program": "dft", "energy_above_hull_meV_per_atom": 0, "magnetic_order": "none"}}